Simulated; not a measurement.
{"material": "amorphous SiO₂/largely crystalline HfO₂ with an oxide layer of 50% Ge and 50% La", "family": "dipole layers between amorphous silica and largely crystalline hafnia", "design": {"dopant": "Ge", "codopant": "La", "share": 50}, "added_cations_1e14_per_cm2": {"Ge": 3.63, "La": 3.63}, "method": "Learned potentials made this structure. NEP89 quenched the two films, and PET-MAD relaxed them, and then, with every mass set to 25 u, melted the middle of the stack at 5000 K, held it at 3200 K for 4.5 ps, cooled it to 1400 K in 9 ps and then to 100 K, and relaxed it. r²SCAN at 500 eV (PAW, Γ point, dipole correction) then relaxed it for up to 12 steps, towards 0.12 eV/Å. Atoms tagged 0 stayed where the potentials put them, and those tagged 2 moved as one body. The undoped stacks' and crystalline oxides' values were calculated beforehand in the DFT code, with the same PAW files. A threshold shift is the vacuum step of a blank, which is the same stack with a layer of HfO₂, less this stack's.", "check_against_measurements": "This method missed its check: for six elements, differences between mean shifts were 0.32 V off, where 0.25 was allowed and predicting no change gives 0.44. That supports a large change's direction, and not its size. The other quantities are unchecked. No measured shift was compared for Ge.", "limits": "There is no silicon channel, gate metal or fixed charge, and the layer was put at the interface by hand. The potentials have no explicit long-range electrostatics. PET-MAD's energies favour large dipoles more than r²SCAN's do, so it probably exaggerates differences between layers. The slab's free faces can set its gap. The melt's height is fixed by an assumed volume for each oxide, which the added thickness mostly repeats.", "note": "This is one small glass. Its step scatters from glass to glass by 0.6 to 1.2 V, depending on the layer, so only the mean of many is a prediction. A state's shares are as the DFT code divides it among the atoms, and another division would give other shares.", "zero_of_the_shifts": "The blank only adds HfO₂ to HfO₂, which should shift nothing, yet its vacuum step lies 0.26 ± 0.05 V from that of the stack with no layer, for an unknown cause. So the zero of these shifts is unsure by about that much, and those from the blank were mostly more negative than the measured ones.", "threshold_shift_of_all_cells_V": {"mean": -0.325, "standard_error": 0.071, "cells": 128, "mean_from_the_stack_with_no_layer": -0.06}, "r2SCAN": {"vacuum_step_hafnia_less_silica_eV": -1.504, "slab_gap_eV": 4.243, "highest_filled_state_shares": {"Si": 0.02, "O": 0.95, "Hf": 0.0, "Ge": 0.0, "La": 0.02}, "lowest_empty_state_shares": {"Si": 0.01, "O": 0.44, "Hf": 0.52, "Ge": 0.03, "La": 0.01}, "threshold_shift_V": -0.471, "largest_force_left_eV_per_angstrom": 0.106, "dopants": {"Ge": {"effective_coordination_number": 4.46, "oxygen_bond_angstrom": 1.808, "share_of_its_oxygens_on_Si": 0.31, "share_of_its_oxygens_on_Hf": 0.5}, "La": {"effective_coordination_number": 4.36, "oxygen_bond_angstrom": 2.372, "share_of_its_oxygens_on_Si": 0.53, "share_of_its_oxygens_on_Hf": 0.4}}, "Si_O_Si_bridges": 41, "oxygens_on_one_Si": 14, "O_O_bonds": 0}, "structure_from_the_learned_potentials": {"cell_angstrom": [10.5, 10.5, 29.0], "elements": "Si Si O O O Si O Si Si O O Si O O Si O O O O O O Si O O Si Si Si Si O O O Si O O O O Si O Si O O O O O Si O O O Si O O Si O Si O O Si O O O Si O Si O O O O O Si O Si O O O O Hf O Hf O Hf O O Hf O Hf Hf O O Hf O O O Hf O Hf O Hf O O O Hf O Hf O Hf Hf O Hf O O O O O O O O O O O O Hf O O O O Hf Hf O O Hf O O O Hf Hf Hf O Hf O O Hf O O O O O O Ge O Ge Ge O O O O O La O O La O La Ge La O O", "tags": "0110110001000111101101101011110110011101111111001001001110100000110001002121111122221222211212122111112211122121112121212212121212222122211122111111111111111111111111", "positions_angstrom": [[5.265, 9.789, 6.099], [7.588, 5.71, 9.231], [3.759, 5.409, 10.83], [4.364, 3.748, 6.504], [8.831, 5.539, 10.307], [2.379, 6.022, 11.512], [2.082, 4.79, 7.154], [4.171, 7.804, 8.112], [0.012, 1.104, 6.826], [1.742, 10.437, 16.657], [4.382, 6.175, 7.832], [0.307, 8.926, 5.834], [2.952, 1.602, 7.309], [9.742, 5.138, 13.663], [9.811, 8.931, 11.11], [9.011, 2.65, 13.015], [5.429, 5.077, 12.857], [5.263, 8.869, 7.476], [10.482, 3.861, 11.334], [8.647, 9.963, 11.455], [6.665, 4.502, 8.624], [4.0, 8.444, 11.297], [1.802, 2.931, 9.049], [0.81, 10.486, 5.937], [1.581, 1.215, 15.733], [8.231, 9.89, 6.071], [9.023, 0.998, 15.585], [5.289, 5.079, 11.187], [4.003, 3.509, 18.11], [0.795, 9.67, 11.066], [0.596, 0.721, 8.324], [4.944, 3.775, 13.782], [2.082, 5.528, 12.992], [3.448, 6.298, 5.463], [4.139, 8.991, 5.173], [5.264, 8.236, 12.287], [2.123, 0.07, 11.137], [7.636, 2.189, 9.805], [2.056, 1.378, 8.642], [3.463, 9.914, 11.785], [9.444, 8.237, 9.646], [9.808, 7.765, 12.271], [6.452, 6.105, 10.523], [3.721, 2.978, 13.068], [10.379, 4.95, 10.176], [1.861, 1.502, 11.817], [1.498, 8.148, 5.043], [10.365, 4.466, 8.631], [10.173, 3.717, 12.938], [6.758, 9.815, 5.412], [2.825, 8.132, 7.254], [6.409, 3.068, 9.383], [8.307, 6.558, 7.924], [2.994, 7.885, 5.646], [4.223, 8.165, 9.699], [2.747, 0.402, 9.673], [2.274, 2.233, 13.186], [8.932, 0.849, 6.463], [8.031, 0.552, 14.349], [9.318, 9.075, 5.145], [3.603, 5.219, 6.724], [0.397, 2.699, 6.715], [4.455, 2.186, 7.11], [5.073, 0.924, 6.273], [5.672, 3.552, 10.795], [1.161, 5.92, 10.417], [5.297, 2.321, 8.509], [10.45, 8.149, 7.253], [1.056, 3.74, 7.824], [2.696, 7.592, 11.693], [9.045, 8.014, 8.082], [8.076, 9.159, 7.504], [2.093, 5.589, 23.897], [3.758, 8.512, 18.107], [9.089, 5.589, 23.894], [5.595, 10.237, 18.526], [6.822, 7.902, 14.515], [3.819, 7.502, 19.955], [7.489, 0.686, 18.749], [7.186, 2.432, 19.85], [9.082, 2.779, 23.953], [2.088, 0.338, 23.903], [0.34, 1.63, 23.531], [0.344, 0.377, 21.948], [5.676, 5.078, 18.72], [9.095, 9.468, 22.434], [9.094, 0.34, 23.905], [0.339, 3.103, 22.145], [3.841, 6.878, 23.529], [7.495, 8.501, 18.221], [3.792, 0.679, 18.416], [5.59, 8.028, 23.956], [7.559, 7.358, 19.964], [5.586, 0.338, 23.89], [1.892, 10.281, 18.66], [7.348, 0.371, 21.947], [2.092, 4.216, 22.426], [9.036, 3.168, 20.34], [0.414, 3.726, 18.367], [2.074, 1.303, 20.054], [1.956, 5.093, 18.106], [2.791, 6.18, 16.459], [9.086, 4.214, 22.428], [7.327, 5.625, 21.947], [0.299, 7.686, 20.094], [3.792, 2.306, 19.901], [7.459, 5.901, 18.548], [5.584, 4.218, 22.43], [2.093, 2.781, 23.954], [5.662, 6.627, 20.159], [2.091, 8.031, 23.955], [8.002, 2.202, 16.078], [1.742, 6.517, 19.478], [3.688, 8.238, 15.136], [7.345, 8.349, 22.144], [5.511, 1.309, 20.031], [5.586, 5.586, 23.908], [5.589, 0.45, 13.916], [3.829, 0.369, 21.942], [0.348, 8.794, 18.431], [5.591, 9.46, 22.426], [5.583, 2.779, 23.954], [9.099, 10.168, 16.481], [3.842, 8.345, 22.137], [5.961, 9.322, 16.425], [3.836, 1.629, 23.523], [9.107, 9.967, 18.429], [3.838, 3.093, 22.129], [9.317, 6.465, 20.012], [7.34, 6.878, 23.531], [0.344, 8.349, 22.134], [0.345, 5.626, 21.942], [7.333, 3.099, 22.135], [0.448, 2.587, 19.936], [0.344, 6.882, 23.525], [2.092, 9.467, 22.428], [3.845, 5.622, 21.945], [5.258, 9.047, 14.198], [1.086, 3.226, 13.617], [9.018, 9.04, 20.342], [7.336, 1.632, 23.525], [9.096, 8.029, 23.957], [0.492, 5.547, 16.701], [8.417, 6.751, 16.093], [6.91, 3.461, 18.218], [3.849, 5.905, 18.704], [6.323, 2.918, 13.894], [4.088, 2.795, 16.5], [0.019, 1.604, 15.481], [6.569, 1.531, 15.016], [3.993, 7.425, 16.681], [5.614, 6.681, 16.848], [2.191, 8.979, 20.321], [2.353, 2.533, 16.381], [5.539, 3.834, 20.346], [5.334, 1.575, 16.361], [1.092, 6.498, 14.746], [5.399, 9.112, 20.163], [2.35, 1.046, 14.307], [8.912, 4.654, 17.202], [0.007, 0.884, 18.827], [8.022, 6.632, 12.947], [7.05, 7.809, 16.444], [7.572, 1.325, 11.96], [2.186, 3.821, 20.256], [4.49, 4.078, 15.327]]}, "structure_after_r2SCAN": {"cell_angstrom": [10.5, 10.5, 29.0], "elements": "Si Si O O O Si O Si Si O O Si O O Si O O O O O O Si O O Si Si Si Si O O O Si O O O O Si O Si O O O O O Si O O O Si O O Si O Si O O Si O O O Si O Si O O O O O Si O Si O O O O Hf O Hf O Hf O O Hf O Hf Hf O O Hf O O O Hf O Hf O Hf O O O Hf O Hf O Hf Hf O Hf O O O O O O O O O O O O Hf O O O O Hf Hf O O Hf O O O Hf Hf Hf O Hf O O Hf O O O O O O Ge O Ge Ge O O O O O La O O La O La Ge La O O", "tags": "0110110001000111101101101011110110011101111111001001001110100000110001002121111122221222211212122111112211122121112121212212121212222122211122111111111111111111111111", "positions_angstrom": [[5.265, 9.789, 6.099], [7.587, 5.707, 9.231], [3.768, 5.308, 10.81], [4.364, 3.748, 6.504], [8.82, 5.486, 10.308], [2.386, 5.928, 11.486], [2.082, 4.79, 7.154], [4.171, 7.804, 8.112], [0.012, 1.104, 6.826], [1.749, 9.974, 16.273], [4.382, 6.175, 7.832], [0.307, 8.926, 5.834], [2.952, 1.602, 7.309], [9.818, 4.948, 13.73], [9.86, 8.823, 11.095], [9.071, 2.522, 13.01], [5.423, 4.933, 12.839], [5.263, 8.869, 7.476], [10.481, 3.816, 11.321], [8.808, 9.979, 11.368], [6.665, 4.502, 8.624], [3.993, 8.352, 11.274], [1.808, 2.93, 9.05], [0.81, 10.486, 5.937], [1.599, 0.793, 15.404], [8.231, 9.89, 6.071], [9.025, 0.596, 15.25], [5.307, 5.01, 11.168], [3.955, 3.134, 17.864], [0.879, 9.461, 10.995], [0.596, 0.721, 8.324], [4.96, 3.55, 13.652], [2.031, 5.402, 12.937], [3.448, 6.298, 5.463], [4.139, 8.991, 5.173], [5.265, 8.106, 12.218], [2.137, -0.055, 11.027], [7.718, 2.201, 9.656], [2.056, 1.378, 8.642], [3.469, 9.83, 11.726], [9.438, 8.156, 9.645], [9.785, 7.682, 12.276], [6.448, 6.064, 10.523], [3.76, 2.795, 12.856], [10.373, 4.921, 10.177], [1.798, 1.401, 11.632], [1.498, 8.148, 5.043], [10.365, 4.466, 8.631], [10.246, 3.576, 12.924], [6.758, 9.815, 5.412], [2.825, 8.132, 7.254], [6.447, 3.056, 9.33], [8.307, 6.558, 7.924], [2.994, 7.885, 5.646], [4.211, 8.118, 9.685], [2.77, 0.318, 9.579], [2.315, 2.055, 13.006], [8.932, 0.849, 6.463], [7.954, 0.269, 14.051], [9.318, 9.075, 5.145], [3.603, 5.219, 6.724], [0.397, 2.699, 6.715], [4.455, 2.186, 7.11], [5.073, 0.924, 6.273], [5.752, 3.497, 10.774], [1.164, 5.879, 10.396], [5.297, 2.321, 8.509], [10.45, 8.149, 7.253], [1.056, 3.74, 7.824], [2.715, 7.486, 11.705], [9.045, 8.014, 8.082], [8.076, 9.159, 7.504], [2.042, 5.147, 23.517], [3.565, 8.126, 17.788], [9.037, 5.147, 23.514], [5.56, 9.928, 18.184], [6.799, 7.88, 14.328], [3.764, 7.114, 19.612], [7.482, 0.313, 18.417], [7.148, 2.078, 19.467], [9.03, 2.337, 23.573], [2.036, -0.104, 23.523], [0.288, 1.188, 23.151], [0.292, -0.065, 21.567], [5.623, 4.71, 18.356], [9.044, 9.026, 22.054], [9.042, -0.102, 23.525], [0.288, 2.661, 21.765], [3.789, 6.436, 23.149], [7.526, 8.1, 17.809], [3.739, 0.321, 18.078], [5.539, 7.586, 23.576], [7.514, 6.958, 19.576], [5.535, -0.104, 23.51], [1.878, 9.876, 18.294], [7.297, -0.071, 21.567], [2.04, 3.774, 22.046], [9.007, 2.791, 19.944], [0.415, 3.31, 17.898], [2.005, 0.909, 19.701], [1.869, 4.79, 17.825], [2.723, 5.743, 16.105], [9.035, 3.772, 22.047], [7.275, 5.183, 21.567], [0.248, 7.291, 19.707], [3.729, 1.908, 19.59], [7.402, 5.553, 18.134], [5.532, 3.776, 22.05], [2.042, 2.338, 23.574], [5.615, 6.226, 19.794], [2.039, 7.589, 23.575], [8.09, 1.818, 15.862], [1.78, 6.127, 19.321], [3.561, 7.925, 14.902], [7.294, 7.907, 21.764], [5.478, 0.956, 19.685], [5.535, 5.144, 23.528], [5.443, 0.318, 13.814], [3.777, -0.073, 21.562], [0.317, 8.407, 18.059], [5.54, 9.018, 22.046], [5.532, 2.337, 23.574], [9.07, 9.719, 16.088], [3.79, 7.903, 21.756], [5.794, 9.034, 16.247], [3.784, 1.187, 23.143], [9.086, 9.594, 18.055], [3.786, 2.651, 21.748], [9.268, 6.06, 19.654], [7.289, 6.436, 23.151], [0.292, 7.907, 21.754], [0.294, 5.184, 21.562], [7.282, 2.657, 21.755], [0.404, 2.207, 19.505], [0.292, 6.44, 23.145], [2.041, 9.024, 22.048], [3.794, 5.18, 21.565], [5.13, 8.921, 14.099], [1.162, 3.032, 13.547], [8.965, 8.638, 19.951], [7.285, 1.19, 23.145], [9.044, 7.586, 23.577], [0.363, 5.565, 16.729], [8.22, 6.335, 15.577], [6.885, 3.118, 17.854], [3.811, 5.582, 18.278], [6.366, 2.731, 13.772], [4.052, 2.377, 16.292], [0.042, 1.115, 15.086], [6.582, 1.285, 14.833], [3.887, 7.026, 16.395], [5.541, 6.362, 16.49], [2.127, 8.612, 19.968], [2.33, 2.069, 16.158], [5.511, 3.464, 19.983], [5.414, 1.281, 16.248], [1.039, 6.506, 14.624], [5.373, 8.714, 19.772], [2.434, 0.762, 14.009], [8.898, 4.323, 16.797], [-0.02, 0.507, 18.398], [8.031, 6.441, 13.002], [6.961, 7.49, 16.136], [7.672, 1.285, 11.765], [2.113, 3.431, 19.887], [4.465, 3.715, 15.197]]}, "run_times": ["melt and quench of 2 cells with the learned potential PET-MAD, 64 runs (166 atoms): 2,904 to 7,029 s each on 4 vCPUs (AMD EPYC, Intel Xeon).", "r²SCAN relaxation, 128 runs (166 atoms): 100 to 1,535 s each on 16 vCPUs (AMD EPYC, Intel Xeon).", "HSE06 single point, 4 runs (166 atoms): 404 to 807 s each on 16 vCPUs (AMD EPYC, Intel Xeon)."]}